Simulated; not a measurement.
{"formula": "Mg30ZnCoO32", "space_group": "P4/mmm", "property": "relaxed structure and formation energy", "method": {"name": "r²SCAN+U (U = 2.3 eV on Co)", "program": "dft", "known_error": "On oxides and halides with a U in our tests, it missed measured formation enthalpies by 0.03 eV per atom and volumes by 1% on average. Its competing phases and elements may have used any of our builds. Put on one zero, their energies agreed within 0.13 meV per atom in nine of ten, but about one magnetic run in fifty ended in another state."}, "notes": ["A learned potential took the relaxation's first steps, and DFT finished it. No distortion of lower symmetry was looked for, except any that an order of spins or orbitals brings, so the crystal may be unstable against one.", "The hull is built from a list of measured and predicted phases of these elements, in the same method. Most of those were relaxed by a learned potential and then loosely by DFT, which in a few left the potential's cell as it was.", "The energies of the metals with a U, and of O₂, F₂ and Cl₂, each have a shift that is fitted to measured formation enthalpies.", "A label such as Mg1 counts that element's sites, in the structure's order.", "The formation energy is relative to hcp Mg, hcp Zn, Co's fitted energy and O₂'s fitted energy.", "Our list of phases has no other structure of this formula, so none was compared.", "The relaxed crystal is itself among the listed phases, one from the Materials Project.", "In our tests on oxides, the gap in r²SCAN with a U missed measured ones by 0.5 eV on average, and was about as often too wide as too narrow.", "r²SCAN+U can choose the wrong magnetic order, or give one to a crystal that really has none."], "caution": "Some of these results are doubtful; see the notes after them.", "structure": {"cell": {"a": 8.417, "c": 8.417}, "sites": [["Mg", "1a", 0, 0, 0], ["Mg", "1b", 0, 0, 0.5], ["Mg", "2e", 0, 0.5, 0.5], ["Mg", "2f", 0, 0.5, 0], ["Mg", "4j", 0.2501, 0.2501, 0], ["Mg", "4k", 0.2502, 0.2502, 0.5], ["Mg", "8s", 0.2501, 0, 0.25], ["Mg", "8t", 0.2501, 0.5, 0.25], ["Zn", "1c", 0.5, 0.5, 0], ["Co", "1d", 0.5, 0.5, 0.5], ["O", "2g", 0, 0, 0.25], ["O", "2h", 0.5, 0.5, 0.2498], ["O", "4i", 0, 0.5, 0.25], ["O", "4l", 0.2498, 0, 0], ["O", "4m", 0.2498, 0, 0.5], ["O", "4n", 0.247, 0.5, 0], ["O", "4o", 0.2469, 0.5, 0.5], ["O", "8r", 0.2504, 0.2504, 0.25]], "relaxed_in": "r²SCAN+U (U = 2.3 eV on Co)", "before_relaxation": {"source": "a calculated one from the Materials Project", "space_group": "P4/mmm", "cell": {"a": 8.516, "c": 8.536}, "sites": [["Mg", "1a", 0, 0, 0], ["Mg", "1b", 0, 0, 0.5], ["Mg", "2e", 0, 0.5, 0.5], ["Mg", "2f", 0, 0.5, 0], ["Mg", "4j", 0.2503, 0.2503, 0], ["Mg", "4k", 0.2499, 0.2499, 0.5], ["Mg", "8s", 0.2504, 0, 0.2498], ["Mg", "8t", 0.2512, 0.5, 0.2498], ["Zn", "1c", 0.5, 0.5, 0], ["Co", "1d", 0.5, 0.5, 0.5], ["O", "2g", 0, 0, 0.2504], ["O", "2h", 0.5, 0.5, 0.246], ["O", "4i", 0, 0.5, 0.251], ["O", "4l", 0.2496, 0, 0], ["O", "4m", 0.2503, 0, 0.5], ["O", "4n", 0.2453, 0.5, 0], ["O", "4o", 0.2501, 0.5, 0.5], ["O", "8r", 0.2505, 0.2505, 0.2503]]}}, "values": {"formation_energy_eV_per_atom": -2.946, "energy_above_hull_meV_per_atom": 3, "band_gap_eV": 3.35, "density_g_per_cm3": 3.8, "volume_Å3_per_atom": 9.32, "magnetic_order": "ferromagnetic", "kind_of_order_is_decided_in_this_method": false, "net_moment_μB_per_formula_unit": 3.0, "dimensions_of_bonding": 3, "is_polar": false, "nearest_neighbours_Å": {"Mg–O": 2.08, "Zn–O": 2.1, "Co–O": 2.11}, "neighbours": {"Mg1, Mg2, Mg3, Mg4, Mg5, Mg6, Mg7 and Mg8": "6 O at 2.08 to 2.11 Å [MgO₆ octahedron]", "Zn": "6 O (2 at 2.10 and 4 at 2.13 Å) [ZnO₆ octahedron]", "Co": "6 O (2 at 2.11 and 4 at 2.13 Å) [CoO₆ octahedron]", "O1, O3, O4, O5 and O8": "6 Mg at 2.10 to 2.11 Å", "O2": "1 Zn at 2.10 Å, 4 Mg at 2.10 Å and 1 Co at 2.11 Å", "O6": "5 Mg (1 at 2.08 and 4 at 2.10 Å) and 1 Zn at 2.13 Å", "O7": "5 Mg (1 at 2.08 and 4 at 2.10 Å) and 1 Co at 2.13 Å"}, "shortest_distances_of_other_pairs_Å": {"Mg–Co": 2.97, "Mg–Zn": 2.97, "Mg–Mg": 2.97}, "lowest_mixture_of_other_formulas": [{"formula": "MgO", "space_group": "Fm-3m", "share_of_atoms": 0.844, "formation_energy_eV_per_atom": -3.047, "structure_is_from": "the Materials Project"}, {"formula": "Mg3CoO4", "space_group": "Pm-3m", "share_of_atoms": 0.125, "formation_energy_eV_per_atom": -2.597, "structure_is_from": "the Materials Project"}, {"formula": "ZnO", "space_group": "P6_3mc", "share_of_atoms": 0.031, "formation_energy_eV_per_atom": -1.71, "structure_is_from": "the Materials Project"}], "energy_above_that_mixture_meV_per_atom": 3}, "notes_on_the_results": {"notes": ["Through its 6 O, each Mg shares edges with 10 to 12 Mg, 0 to 1 Zn and 0 to 1 Co, and corners with 4 to 6 Mg (Mg–O–Mg 179 to 180°), 0 to 2 Zn and 0 to 2 Co. Through its 6 O, Zn shares edges with 12 Mg, and corners with 4 Mg and 2 Co. Through its 6 O, Co shares edges with 12 Mg, and corners with 4 Mg and 2 Zn.", "The magnetic order is undecided, since the lowest states are too close to rank with confidence. The spins lie 8.4 Å or more apart and hardly couple, so they would be paramagnetic at all but the lowest temperatures.", "Occupations of the d shells' natural orbitals, out of 1 for each spin, with U = 2.3 eV on Co: Co, majority 1.00 × 5 and minority 0.99 × 2, 0.13 × 2, 0.05.", "The electrons with a U may settle in several states, and this is the lowest that a search found in this cell. The orbitals with a U have less symmetry than the starting structure, and the atoms were free to follow.", "Whether the band gap is direct is left open, since the calculated cell is nearly 32 copies of a smaller one, whose bands it folds together."]}, "run_times": {"relaxation_and_ground_state": ["The learned potential PET-OMat, first guess at the structure, which DFT may not use (64 atoms): 16 s on 4 vCPUs (Intel Xeon).", "r²SCAN+U single point, 3 runs (64 atoms, 3×3×3 k-mesh, spin-polarised): 70 to 81 s each on 16 vCPUs (Intel Xeon), summing to 3.7 min.", "r²SCAN+U search for the lowest filling of the orbitals (64 atoms, 4 k-points, spin-polarised, light settings): 3.6 min on 16 vCPUs (Intel Xeon).", "r²SCAN+U search for the lowest filling of the orbitals (64 atoms, 4 k-points, spin-polarised, light settings): 3.1 min on 4 vCPUs (Intel Xeon).", "r²SCAN+U single point, 16 runs: from 8 s (64 atoms, 12 k-points, spin-polarised, light settings) to 63 s (128 atoms, 8 k-points, spin-polarised, light settings) on 16 vCPUs, summing to 7.9 min.", "r²SCAN+U relaxation, 4 runs (spin-polarised): from 54 s (64 atoms, 3×3×3 k-mesh, 5 steps) to 6.8 min (128 atoms, 40 k-points, 2 steps) on 16 vCPUs (Intel Xeon), summing to 12 min.", "r²SCAN+U single point with band energies, 2 runs (64 atoms, 80 k-points, spin-polarised): 1.9 min (bands at 42 k-points) and 2.7 min (bands at 48 k-points) on 16 vCPUs (Intel Xeon).", "Together these used 8.6 vCPU-hours."]}}